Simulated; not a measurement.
{"formula": "AlP", "space_group": "F-43m", "property": "a dopant's or impurity's charge states, levels and formation energy", "of": {"defect": "interstitial Mg"}, "series": ["Guests between the atoms in AlP (F-43m)", "Mg between the atoms in different crystals"], "results": {"r²SCAN": {"method": {"name": "r²SCAN supercell at one k-point, searched from several starting structures in PBEsol, corrected for its size, and set against HSE06's band edges, with the energies of the states that are stable or nearly so from a larger supercell of 128 atoms", "program": "VASP 6.6.1 for the supercells and the alignment of the band edges, and our DFT code for the host's permittivities, gap in HSE06 and competing phases, with our own scripts for the search, the relaxations and the size correction", "known_error": "As it's run here, against 10 measured levels of interstitials (all in Si or Ge), this method was 0.08 eV off on average, or 7% of the gap (18% at worst), where guessing mid-gap is 27% off. Any that it didn't find in the gap (2) count as at its edge. That passed our mark. The tests of the method as it's run here weren't blind: the calculation, and our rules for which values count, were refined after results on those cases had been seen, though nothing was fitted to them. Formation energies were checked only for 8 interstitial 3d metals in Si, and were 0.43 eV (16%) from measured ones on average, and mostly too low.", "formation_energies": "They are VASP's, all raised by 0.04 eV, which is our DFT code's difference from it on single points at a charge of +2, each with its own elements. That is because VASP's PAW files here are lighter."}, "values": {"host_band_gap_in_HSE06_eV": 2.28, "stable_charges": [2, 1, 0], "further_charges_may_be_stable": true, "transition_levels": [{"charges": "+2/+1", "rests_on": "a hydrogen-like model with r²SCAN's band mass", "above_valence_band_eV": 2.08, "below_conduction_band_eV": 0.2, "kind": "shallow donor"}, {"charges": "+1/0", "rests_on": "a hydrogen-like model with r²SCAN's band mass", "above_valence_band_eV": 2.23, "below_conduction_band_eV": 0.05, "kind": "shallow donor"}], "formation_energy_with_fermi_level_at_valence_band_top_eV": {"+2": -0.93, "+1": 1.16, "0": 3.39}, "formation_energy_with_fermi_level_in_mid_gap_eV": 1.36, "growth_for_these_energies": {"favours_the_defect": "most", "chemical_potentials_from_elements_at_0_K_eV": {"Mg": -0.38}, "in_equilibrium_with": ["elemental Al", "solid Mg₃P₂ from the Materials Project"]}}, "bader_charges": {"method": "Bader's partition of r²SCAN's density in our DFT code, on VASP's structures and spins, in units of e. They are usually much smaller than formal charges.", "by_the_cell's_charge": {"+2": {"guest": 1.64, "nearest_neighbours": [{"element": "Al", "count": 6, "mean_charge": 2.2, "in_the_perfect_crystal": 2.21}, {"element": "P", "count": 4, "mean_charge": -2.28, "in_the_perfect_crystal": -2.21}]}}}, "second_code": {"method": "Our DFT code repeated the stable states in r²SCAN as single points on VASP's structures and spins, with its own PAW files and its own energies of the elements. It then searched each for a lower electronic state, with the spin free and the atoms held. The structures, the band edges, any change in a larger supercell and any hydrogen-like estimate are taken from the first calculation, so those aren't checked.", "formation_energy_from_the_elements_in_mid_gap": {"VASP_eV": 0.94, "dft_eV": 0.98, "difference_as_percent": 3.8}, "search_by_charge": {"+2": "It found no state more than 0.05 eV lower."}}}, "HSE06": {"method": {"name": "HSE06 supercell at one k-point, with the atoms relaxed from where r²SCAN left them after a search in PBEsol, and corrected for its size, with r²SCAN's changes of energy in a larger supercell of 128 atoms", "program": "Our DFT code, after the semilocal runs in VASP 6.6.1, with our own scripts for the search, the relaxations and the size correction", "known_error": "As it's run here, against 9 measured levels of interstitials (all in Si or Ge), this method was 0.13 eV off on average, or 12% of the gap (28% at worst), where guessing mid-gap is 26% off. Any that it didn't find in the gap (2) count as at its edge. That missed our pass mark, since it lacked over a fifth of the levels. It gave no value for 1 more. The tests of the method as it's run here weren't blind: the calculation, and our rules for which values count, were refined after results on those cases had been seen, though nothing was fitted to them."}, "values": {"host_band_gap_eV": 2.28, "stable_charges": [2, 1, 0], "further_charges_may_be_stable": true, "transition_levels": [{"charges": "+2/+1", "rests_on": "a hydrogen-like model with r²SCAN's band mass", "above_valence_band_eV": 2.08, "below_conduction_band_eV": 0.2, "kind": "shallow donor"}, {"charges": "+1/0", "rests_on": "a hydrogen-like model with r²SCAN's band mass", "above_valence_band_eV": 2.23, "below_conduction_band_eV": 0.05, "kind": "shallow donor"}]}}, "DD-RSH-CAM": {"method": {"name": "DD-RSH-CAM supercell at one k-point, with the atoms relaxed from where r²SCAN left them after a search in PBEsol, and corrected for its size, with r²SCAN's changes of energy in a larger supercell of 128 atoms", "program": "Our DFT code, after the semilocal runs in VASP 6.6.1, with our own scripts for the search, the relaxations and the size correction", "known_error": "As it's run here, against 9 measured levels of interstitials (all in Si or Ge), this method was 0.23 eV off on average, or 20% of the gap (54% at worst), and mostly too high, where guessing mid-gap is 26% off. Any that it didn't find in the gap (2) count as at its edge. That missed our pass mark, since it lacked over a fifth of the levels. It gave no value for 1 more. The tests of the method as it's run here weren't blind: the calculation, and our rules for which values count, were refined after results on those cases had been seen, though nothing was fitted to them."}, "values": {"stable_charges": null, "transition_levels": null}}}, "agreement": "The functionals r²SCAN and HSE06 agree that this defect can turn positive (a donor level), and that it is stable at a charge of +2, +1 and 0. A level counts here however deep it is, and needn't dope the crystal. Further charges may be stable in each. The defect has no settled list of charges in DD-RSH-CAM. Of the levels that can be compared, (+2/+1) differs most: r²SCAN and HSE06 make it shallow by the same hydrogen-like model, and differ by under 1% of the gap. Levels that aren't settled in DD-RSH-CAM are left out of this comparison, and may differ more. These results aren't independent: the hybrids start from r²SCAN's structures and spins, or from each other's, and try no other charge, and r²SCAN takes HSE06's band edges.", "formation_energy_from_the_elements_in_mid_gap": {"about": "The guest comes from its element at 0 K, and any atom that it replaces returns to its own, so no compound limits their chemical potentials. The Fermi level is in the middle of HSE06's gap, and each method has its own lowest charge there. The elements have r²SCAN's structures and magnetic orders in each method, but for weak moments and moves worth under 0.05 eV, and any change that r²SCAN found in a larger supercell is added in each. Unless it's noted otherwise, the r²SCAN and rev-vdW-DF2 values are VASP's, shifted by our DFT code's difference from it on single points in r²SCAN. The HSE06 value comes from the same code and supercells as its levels, with no dispersion forces. The rev-vdW-DF2 value comes from single points in VASP on r²SCAN's structures and spins, at each charge within 0.5 eV of the lowest in r²SCAN. HSE06's and rev-vdW-DF2's formation energies haven't been checked against measurements.", "r²SCAN": {"program": "VASP, shifted towards our DFT code", "charge": 2, "energy_eV": 0.98}, "HSE06": {"program": "our DFT code", "charge": 2, "energy_eV": 1.05, "by_charge_with_fermi_level_at_valence_band_top_eV": {"+2": -1.24}}, "rev-vdW-DF2": {"program": "VASP, shifted towards our DFT code", "charge": 2, "energy_eV": 1.14}, "agreement": {"on_the_sign": "they agree", "spread_eV": 0.16, "spread_as_percent_of_the_mean_size": 15}}, "explaining_quantities": {"about": "These are for the first supercell, and the charges that came out stable, except those whose energy is only an estimate. Each functional relaxes from the last one's structure, and stops once it's predicted to gain under 8 meV more (16 in r²SCAN, after its first step), so distances may be a few hundredths of an Å off its own minimum, or still the last one's. One k-point can split bonds that should be equal, by as much as 6% for a soft centre in a narrow gap, and so a splitting of that size doesn't show a real distortion. A guest's move off its site may be false too. Orbitals are Kohn–Sham ones at the supercell's one k-point, which misses the band edges, and count from that functional's own valence-band top with no correction for the cell's charge, so they aren't transition levels. The nearest atoms needn't all be bonded.", "host_band_edges_on_r²SCAN's_structure_with_the_mean_potentials_aligned": {"r²SCAN": {"valence_band_top_eV": 0.0, "conduction_band_bottom_eV": 1.93}, "HSE06": {"valence_band_top_eV": -0.3, "conduction_band_bottom_eV": 1.98}}, "host_static_permittivity_in_r²SCAN_principal_values": [9.5, 9.5, 9.5], "r²SCAN": {"moments_and_shares": "within VASP's atomic spheres", "by_charge": {"+2": {"nearest_atoms_Å": {"P": [2.4, 2.4, 2.41, 2.41], "Al": [2.87, 2.88, 2.88, 2.88, 2.88, 2.88]}, "largest_move_of_a_host_atom_Å": 0.14, "the_cell's_moment_μB": 0, "highest_filled_orbital": {"eV": -0.2, "percent_on_the_guest": 0}, "lowest_empty_orbital": {"eV": 2.26, "percent_on_the_guest": 8}}}}, "HSE06": {"moments_and_shares": "Hirshfeld's and Voronoi's, in our DFT code", "by_charge": {"+2": {"nearest_atoms_Å": {"P": [2.42, 2.42, 2.43, 2.43], "Al": [2.86, 2.87, 2.87, 2.87, 2.87, 2.88]}, "largest_move_of_a_host_atom_Å": 0.13, "the_cell's_moment_μB": 0, "highest_filled_orbital": {"eV": -0.25, "percent_on_the_guest": 0}, "lowest_empty_orbital": {"eV": 2.64, "percent_on_the_guest": 5}}}}, "DD-RSH-CAM": {"moments_and_shares": "Hirshfeld's and Voronoi's, in our DFT code", "by_charge": {"+2": {"is_settled": false, "nearest_atoms_Å": {"P": [2.42, 2.42, 2.43, 2.43], "Al": [2.86, 2.87, 2.87, 2.87, 2.87, 2.87]}, "largest_move_of_a_host_atom_Å": 0.13, "the_cell's_moment_μB": 0, "highest_filled_orbital": {"eV": -0.25, "percent_on_the_guest": 0}, "lowest_empty_orbital": {"eV": 2.85, "percent_on_the_guest": 5}}, "0": {"is_settled": false, "nearest_atoms_Å": {"Al": [2.59, 2.6, 2.61, 2.61], "P": [2.67, 2.7, 2.7, 2.71, 2.71, 2.74]}, "largest_move_of_a_host_atom_Å": 0.26, "the_cell's_moment_μB": 0, "highest_filled_orbital": {"eV": 2.3, "percent_on_the_guest": 9}, "lowest_empty_orbital": {"eV": 3.0, "percent_on_the_guest": 1}}}}}, "structure": {"host": {"relaxed_in": "r²SCAN", "relaxed_by": "our DFT code", "cell": {"a": 5.478}, "sites": [["Al", "4a", 0, 0, 0], ["P", "4c", 0.25, 0.25, 0.25]], "starting_structure": "a measured one from the Crystallography Open Database"}, "defect_in_r²SCAN": {"supercell_vectors_Å": [[-8.218, 0.0, 8.218], [0.0, 8.218, 8.218], [-8.218, 8.218, 0.0]], "the_16_nearest_atoms_from_the_guest_by_charge_Å": {"+2": [["P", -1.38, 1.39, 1.38], ["P", 1.38, 1.39, -1.39], ["P", -1.4, -1.39, -1.4], ["P", 1.4, -1.39, 1.4], ["Al", 0.0, -2.87, 0.0], ["Al", 2.88, 0.01, 0.01], ["Al", -2.88, 0.01, -0.01], ["Al", 0.01, 0.01, 2.88], ["Al", -0.01, 0.01, -2.88], ["Al", 0.0, 2.88, 0.0], ["P", 1.39, -4.12, -1.39], ["P", -1.39, -4.12, 1.39], ["P", -4.13, -1.38, 1.38], ["P", 1.38, -1.37, -4.13], ["P", 4.13, -1.38, -1.38], ["P", -1.38, -1.38, 4.13]]}}}, "notes": {"on all the methods": ["Charges from +2 to 0 were calculated, in a supercell of 54 atoms whose images lie 11.6 Å apart. There, at one mean-value k-point, away from Γ, VASP relaxed 36 defect structures with PBEsol, and then, with r²SCAN, the best at each charge that the defect held. A relaxation stops, often at its first step in the second functional, once it is predicted to gain under 4 meV more in the first or 8 meV in the second (16 after its first step), and that gain is counted. One that runs out of steps may have up to 50 meV left. The size correction (after Kumagai and Oba) uses a static permittivity of 9.5. Of the structures in PBEsol, 24 began from random places, at charges of +2 and +1, and seven of these came to no usable end. Where PBEsol left other forms near the best there, the lowest few were relaxed in r²SCAN too. Last, three in PBEsol began from the best structure of a nearby charge. That stage found no clearly lower state that is counted.", "Only its likeliest places and some random ones were calculated, so a lower one may have been missed.", "A guest that takes a host atom's site, and leaves that atom between the others, can count as this defect too, but the search often misses such forms. The values aren't compared with those of the two as separate defects, which may cost less.", "Every value leaves out spin–orbit coupling, which in r²SCAN narrows the host's gap by 0.02 eV (1%).", "The host was relaxed with its symmetry kept. On a coarser k-mesh that both codes took, VASP's gap with the supercell's PAW files differs from our DFT code's in HSE06 by +0.004 eV (+0.2%), and in DD-RSH-CAM by +0.014 eV (+0.6%).", "DD-RSH-CAM's share of exact exchange comes from the electronic permittivity in r²SCAN, and wasn't made self-consistent. Fitted to the screening in the random-phase approximation on r²SCAN's bands, its inverse range is 1.23 Å⁻¹.", "The search can still miss a lower structure. In 91 settled defects of a random sample, twelve further random starting structures at each charge that they held lowered the least energy at some Fermi level by over 0.1 eV in 11, in r²SCAN's first supercell. The median of those falls was 0.4 eV (17% of the gap), and the largest 1.9 eV. Counting unstable charges too, 27 of 424 states fell by over 0.1 eV. This record's values include no such further random structures.", "To scale any error here, 0.1 eV is 4.4% of this crystal's gap in HSE06. The tests and other runs of ours that the methods' notes cite mostly used earlier builds of the programs."], "on r²SCAN": ["Aligned by the mean electrostatic potential, HSE06's valence-band top lies 0.30 eV below r²SCAN's, and its conduction-band bottom 0.05 eV above r²SCAN's, whose gap is 1.93 eV with the supercell's settings. Unless it is said below, a deep level stays put while those edges move, so its depth changes by that edge's shift.", "With r²SCAN, VASP also relaxed the states that are stable or nearly so in a larger supercell, of 128 atoms whose images lie 15.5 Å apart, and corrected them likewise. That changed their energies by −0.06 eV at +2. The results include those changes, while the structures are the first cell's. Any other charge takes the change of the nearest one that was repeated. Counting from the valence-band top, the first cell alone gave (+2/+1) shallow, about 0.2 eV from the conduction-band bottom by a hydrogen-like model; (+1/0) shallow, about 0.05 eV from the conduction-band bottom by a hydrogen-like model.", "The level (+2/+1) is shallow: no deeper state of its electron was found by a search that began in PBEsol, and a hydrogen-like model with a calculated band mass of 0.33 free-electron masses binds it by roughly 0.2 eV. The level (+1/0) is shallow: no deeper state of its electron was found by a search that began in PBEsol, and a hydrogen-like model with a calculated band mass of 0.33 free-electron masses binds it by roughly 0.05 eV.", "At a charge of +2, it has 4 P at 2.41 Å and 6 Al at 2.88 Å.", "At a charge of 0 it or the atoms near it can rearrange, but the best such structure that was found misses being stable by 0.56 eV where it comes nearest: it has 4 Al at 2.59 Å and 6 P at 2.68 to 2.75 Å.", "From its element at 0 K, whatever else that would form, it costs 0.38 eV less.", "No run was made at a negative charge, since the search stops where PBEsol shows no level of the defect's own for more electrons, so such a state isn't ruled out.", "With the Fermi level less than 0.46 eV above the valence-band top its energy is below zero, so it would form until it had pushed the Fermi level back.", "The chemical potentials rest on energies at 0 K in r²SCAN, by our DFT code, of the elements, the host and any competing phases, each relaxed within its symmetry and searched for lower magnetic states in small cells. Those phases were picked from lists of known and predicted crystals by earlier calculations and learned potentials' estimates, so one may have been missed. Unmeasured cells that seem to be only the host with a little of the guest weren't counted.", "Only the nearest neighbours are listed, so longer bonds may be left out."], "on HSE06": ["Our DFT code then relaxed the perfect cell and four of the defect's structures in HSE06, on the same lattice. The perfect cell's atoms hardly moved. The valence-band top is the perfect cell's highest level, moved by HSE06's step from its k-point to the true top, and the gap of 2.3 eV is HSE06's by our DFT code.", "At each structure's end our DFT code searched for a lower electronic state, with the net spin free. The atoms were held in that search, so it can miss a state that is lower only once they have moved. For the states that count it found none more than 0.03 eV lower.", "With r²SCAN, VASP also relaxed the states that are stable or nearly so in a larger supercell, of 128 atoms whose images lie 15.5 Å apart, and corrected them likewise. That changed their energies by −0.06 eV at +2. HSE06 wasn't run in that cell, and its energies at those charges are given the same changes. Any other charge takes the change of the nearest one that was repeated.", "As the Fermi level rises through the gap, the defect's charge goes from +2 to +1, then 0. (+2/+1) is shallow: no deeper state of its electron was found, and a hydrogen-like model with a calculated band mass of 0.33 free-electron masses binds it by roughly 0.2 eV. (+1/0) is shallow: no deeper state of its electron was found, and a hydrogen-like model with a calculated band mass of 0.33 free-electron masses binds it by roughly 0.05 eV. No negative state was found to be stable in the gap.", "Counting from the valence-band top, the study from r²SCAN's energies, in the same gap, has (+2/+1) shallow, about 0.2 eV from the conduction-band bottom by a hydrogen-like model; (+1/0) shallow, about 0.05 eV from the conduction-band bottom by a hydrogen-like model.", "At a charge of +2, it has 4 P at 2.43 Å and 6 Al at 2.87 Å.", "At a charge of 0 it can rearrange, but the best such structure that was found misses being stable by 0.38 eV where it comes nearest: it has 4 Al at 2.60 Å and 6 P at 2.67 to 2.74 Å.", "The defect's own relaxation in HSE06 gained 0.01 eV at +2, 0.01 eV at +1 and 0.01 eV at 0.", "No run was made at a negative charge, since the search stops where PBEsol shows no level of the defect's own for more electrons, so such a state isn't ruled out.", "These further numbers aren't settled. Another state at a charge of +1 isn't counted, since some of the charge is in a band. If it is counted, then by HSE06's own states, at +2, +1 and 0, (+2/+1) lies 0.26 eV below the conduction-band bottom. The energy of so spread an electron depends on the cell. At its one k-point, the perfect crystal's lowest empty level lies 0.61 eV above the conduction-band bottom, and the electron gains up to 0.12 eV by exchange with itself.", "A shallow level's depth isn't the hybrid's own, since the model takes the mass and permittivity that the study in r²SCAN used.", "Only the nearest neighbours are listed, so longer bonds may be left out."], "on DD-RSH-CAM": ["Our DFT code then relaxed the perfect cell and four of the defect's structures in DD-RSH-CAM, on the same lattice. The perfect cell's atoms hardly moved. The valence-band top is the perfect cell's highest level, moved by DD-RSH-CAM's step from its k-point to the true top, and the gap of 2.5 eV is DD-RSH-CAM's by our DFT code. DD-RSH-CAM's share of exact exchange falls from 100% at short range to 14% at long range, which is the inverse of the crystal's electronic permittivity, and is half way between at 0.4 Å.", "At each structure's end our DFT code searched for a lower electronic state, with the net spin free. The atoms were held in that search, so it can miss a state that is lower only once they have moved. For the states that count it found none more than 0.03 eV lower.", "With r²SCAN, VASP also relaxed the states that are stable or nearly so in a larger supercell, of 128 atoms whose images lie 15.5 Å apart, and corrected them likewise. That changed their energies by −0.06 eV at +2. DD-RSH-CAM wasn't run in that cell, and its energies at those charges are given the same changes. Any other charge takes the change of the nearest one that was repeated.", "Its levels in DD-RSH-CAM aren't settled, since at a charge of 0 a carrier has a wide orbital, which in so small a cell gains up to 0.2 eV too much by exchange with itself.", "Counting from the valence-band top, the study from r²SCAN's energies, in HSE06's gap of 2.3 eV, has (+2/+1) shallow, about 0.2 eV from the conduction-band bottom by a hydrogen-like model; (+1/0) shallow, about 0.05 eV from the conduction-band bottom by a hydrogen-like model.", "These further numbers aren't settled. By DD-RSH-CAM's own states, at +2, +1 and 0, (+2/0) lies 0.07 eV below the conduction-band bottom. The energy of so spread an electron depends on the cell. At its one k-point, the perfect crystal's lowest empty level lies 0.60 eV above the conduction-band bottom, and the electron gains up to 0.24 eV by exchange with itself."]}, "run_times": ["HSE06 single point, with a search for lower states, in our DFT code (54 atoms): 66 s on 8 vCPUs (AMD EPYC).", "HSE06 relaxation, with a search for lower states, in our DFT code, 5 runs (54 to 55 atoms): 26 to 334 s each on 8 vCPUs (AMD EPYC, Intel Xeon).", "HSE06 band edges of the host in our DFT code (2 atoms): 4 s on 16 vCPUs (AMD EPYC).", "DD-RSH-CAM single point, with a search for lower states, in our DFT code (54 atoms): 87 s on 8 vCPUs (AMD EPYC).", "DD-RSH-CAM relaxation, with a search for lower states, in our DFT code, 5 runs (54 to 55 atoms): 34 to 704 s each on 8 vCPUs (AMD EPYC, Intel Xeon).", "DD-RSH-CAM band edges of the host in our DFT code (2 atoms): 5 s on 16 vCPUs (AMD EPYC).", "HSE06 single point of a reference in our DFT code (2 atoms): 17 s on 8 vCPUs (AMD EPYC).", "r²SCAN single point, with a search for lower states, in our DFT code, 2 runs (54 to 55 atoms): 15 to 26 s each on 8 vCPUs (AMD EPYC).", "r²SCAN single point of a reference in our DFT code (2 atoms): 3 s on 8 vCPUs (AMD EPYC)."]}